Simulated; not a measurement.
{"formula": "CaNi2RuGa4", "space_group": "R-3m", "property": "Mössbauer parameters", "of": {"nucleus": "99Ru"}, "method": {"name": "r²SCAN", "program": "dft", "known_error": "In our tests its isomer shifts missed 11 measured ones by 0.06 mm/s on average, of a range of 1.9."}, "notes": ["The parameters are for atoms at rest. Velocities are for the γ ray of 89.4 keV. The coupling is eQVzz, for the excited level's tabulated quadrupole moment Q of +231 mb (Stone, IAEA, INDC(NDS)-0833, 2021).", "The isomer shift is against Ru metal, from the density at the nucleus by a straight line that is fitted to the measured shifts of 11 sites. Four of those are complex ions, which we calculated in salts of our own choice. We haven't compared this nucleus's calculated couplings with measured ones."], "values": {"sites": {"Ru": {"isomer_shift_mm_per_s": -0.51, "quadrupole_coupling_mm_per_s": -0.14, "Vzz_1e21_V_per_m2": -1.86, "asymmetry": 0, "Vzz_axis": "along c (towards a neighbouring Ga)"}}}, "structure": {"cell": {"a": 4.057, "c": 27.236}, "sites": [["Ca", "3a", 0, 0, 0], ["Ni", "6c", 0, 0, 0.2291], ["Ru", "3b", 0, 0, 0.5], ["Ga", "6c", 0, 0, 0.131], ["Ga", "6c", 0, 0, 0.406]], "relaxed_in": "r²SCAN", "starting_structure": "a calculated one from the Alexandria database"}, "ground_state": {"method": "r²SCAN", "program": "dft", "energy_above_hull_meV_per_atom": 75, "magnetic_order": "none"}, "notes_on_the_results": {"notes": ["By Löwdin's projections, Ru's d orbitals hold 7.60 electrons, and dxy + dx²−y² − (dxz + dyz)/2 − dz² is +0.09, with z along the axis of Vzz. These counts move charge from anions to cations, so they compare only between sites with like neighbours, and to about 0.03 electron. A positive imbalance makes Vzz more positive, but uneven p orbitals, which aren't counted, often outweigh it."]}, "run_times": {"this_property": ["r²SCAN single point with electric field gradients, 2 runs (8 atoms): 11 s (1,728 k-points) and 16 s (3,267 k-points) on 16 vCPUs (AMD EPYC).", "r²SCAN single point (8 atoms, 722 k-points): 27 s on 4 vCPUs (AMD EPYC).", "Together these used 9.0 vCPU-minutes."]}}